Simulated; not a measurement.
{"formula": "K2TlCuF6", "space_group": "Fm-3m", "property": "relaxed structure and formation energy", "method": {"name": "r²SCAN", "program": "our DFT code", "known_error": "On oxides and halides in our tests, it missed measured formation enthalpies by 0.07 eV per atom and volumes by 1% on average. Its competing phases and elements may have used any of our builds. Put on one zero, their energies agreed within 0.13 meV per atom in nine of ten, but about one magnetic run in fifty ended in another state."}, "notes": ["A learned potential took the relaxation's first steps, and DFT finished it. No distortion of lower symmetry was looked for, except any that an order of spins or orbitals brings, so the crystal may be unstable against one.", "The values with spin–orbit coupling rest on a further run, with no atom moved and the spins started along c. All the others leave it out. In our tests on six compounds, our DFT code and VASP differed by 0.01 eV per atom on average in the coupling's effect on the formation energy.", "The hull is built from a list of measured and predicted phases of these elements, in the same method. Most of those were relaxed by a learned potential and then loosely by DFT, which in a few left the potential's cell as it was.", "In our tests the cohesive energies of 22 transition metals missed by 0.4 eV per atom on average, and a compound carries its elements' errors in proportion.", "Without spin–orbit coupling, which lowers free atoms of Tl, Pb, Bi and Po, the cohesive energy is too high.", "The formation energy is relative to bcc K, hcp Tl, fcc Cu and F₂ molecules.", "Our list of phases has no other structure of this formula, so none was compared.", "The relaxed crystal is itself among the listed phases, one from the Materials Project.", "Without a U, r²SCAN can turn an insulating oxide or halide with moments into a metal.", "r²SCAN can give a metal moments that are too large, or that the real one lacks, and can choose the wrong order."], "caution": "Some of these results are doubtful; see the notes after them.", "values": {"formation_energy_eV_per_atom": -2.326, "energy_above_hull_meV_per_atom": 95, "cohesive_energy_eV_per_atom": 3.62, "band_gap_eV": 0.0, "states_at_fermi_level_per_eV_per_atom": 0.04, "unenhanced_sommerfeld_coefficient_mJ_per_K2_per_mol_of_atoms": 0.1, "density_g_per_cm3": 4.72, "volume_Å3_per_atom": 16.18, "magnetic_order": "antiferromagnetic", "kind_of_order_is_decided_in_this_method": true, "net_moment_μB_per_formula_unit": 0.0, "formation_energy_with_spin_orbit_eV_per_atom": -2.311, "band_gap_with_spin_orbit_eV": 0.0, "states_at_fermi_level_with_spin_orbit_per_eV_per_atom": 0.04, "dimensions_of_bonding": 3, "is_polar": false, "nearest_neighbours_Å": {"Cu–F": 1.98, "Tl–F": 2.35, "K–F": 3.06}, "neighbours": {"K": "12 F at 3.06 Å [KF₁₂ cuboctahedron]", "Tl": "6 F at 2.35 Å [TlF₆ octahedron]", "Cu": "6 F at 1.98 Å [CuF₆ octahedron]", "F": "1 Cu at 1.98 Å, 1 Tl at 2.35 Å (Cu–F–Tl 180°) and 4 K at 3.06 Å"}, "shortest_distances_of_other_pairs_Å": {"K–Tl": 3.75, "K–Cu": 3.75}, "lowest_mixture_of_other_formulas": [{"formula": "KCuF3", "space_group": "I4/mcm", "share_of_atoms": 0.5, "formation_energy_eV_per_atom": -2.39, "structure_is_from": "the Materials Project"}, {"formula": "K2TlF5", "space_group": "Pnma", "share_of_atoms": 0.4, "formation_energy_eV_per_atom": -2.596, "structure_is_from": "Alexandria"}, {"formula": "TlF", "space_group": "Pbcm", "share_of_atoms": 0.1, "formation_energy_eV_per_atom": -1.882, "structure_is_from": "the Materials Project"}], "energy_above_that_mixture_meV_per_atom": 95}, "structure": {"cell": {"a": 8.65}, "sites": [["K", "8c", 0.25, 0.25, 0.25], ["Tl", "4a", 0, 0, 0], ["Cu", "4b", 0.5, 0.5, 0.5], ["F", "24e", 0.2712, 0, 0]], "relaxed_in": "r²SCAN", "before_relaxation": {"source": "a calculated one from the Open Quantum Materials Database", "space_group": "Fm-3m", "cell": {"a": 8.502}, "sites": [["K", "8c", 0.25, 0.25, 0.25], ["Tl", "4a", 0, 0, 0], ["Cu", "4b", 0.5, 0.5, 0.5], ["F", "24e", 0.2643, 0, 0]]}}, "notes_on_the_results": {"notes": ["The states at the Fermi level are averaged over about 0.1 eV. Its bands overlap so little that this average may be what gives it most of them, so they and the Sommerfeld coefficient are only rough.", "Through its 6 F, Tl shares corners with 6 Cu. Through its 6 F, Cu shares corners with 6 Tl. That count leaves out K.", "In its magnetic order, a distortion strains the crystal by up to 1.7% and shifts atoms by up to 0.06 Å, which is averaged out in the structure that is given. Before that averaging, Cu has 6 F (4 at 1.93 and 2 at 2.08 Å).", "It has no gap, as the valence and conduction bands overlap, by at least 0.11 eV.", "With spin–orbit coupling it has no gap, as the valence and conduction bands overlap by at least 0.13 eV. Without it there is none, as they overlap by at least 0.11 eV. The two overlaps come from different k-points, so a change in them needn't all be the coupling's."]}, "run_times": {"relaxation_and_ground_state": ["The learned potential PET-MAD, first guess at the structure, which DFT may not use (10 atoms): 14 s on 4 vCPUs (AMD EPYC).", "Our DFT code, r²SCAN single point, 12 runs: from 8 s (10 atoms, 6×6×6 k-mesh, light settings) to 33 s (10 atoms, 8×8×8 k-mesh, spin-polarised) on 4 vCPUs (Intel Xeon), summing to 3.8 min.", "Our DFT code, r²SCAN single point, 4 runs (spin-polarised): from 10 s (20 atoms, 108 k-points, light settings) to 27 s (40 atoms, 64 k-points, light settings) on 16 vCPUs, summing to 79 s.", "Our DFT code, r²SCAN relaxation, 5 runs (spin-polarised): from 9 s (10 atoms, 6×6×6 k-mesh, 6 steps) to 27 s (10 atoms, 8×8×8 k-mesh, 5 steps) on 16 vCPUs (Intel Xeon), summing to 98 s.", "Our DFT code, r²SCAN single point with band energies, 4 runs (20 atoms, 256 k-points, spin-polarised): from 20 s (bands at 28 k-points) to 55 s (bands at 88 k-points) on 16 vCPUs (Intel Xeon), summing to 2.4 min.", "Our DFT code, r²SCAN single point with density of states (20 atoms, 64 k-points, 512-point k-mesh for the density of states, spin-polarised): 24 s on 16 vCPUs (Intel Xeon).", "Our DFT code, r²SCAN+SOC single point with density of states (20 atoms, 64 k-points, 512-point k-mesh for the density of states): 82 s on 16 vCPUs (Intel Xeon).", "Our DFT code, r²SCAN+SOC single point with band energies (20 atoms, 64 k-points, bands at 9 k-points): 45 s on 16 vCPUs (Intel Xeon).", "Together these used 2.4 vCPU-hours."]}}